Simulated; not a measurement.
{"formula": "Ca2CdAs2", "space_group": "Cmc2_1", "property": "Raman spectrum", "method": {"name": "harmonic modes at Γ, from force constants by displacements in r²SCAN+rVV10, and Born charges and Raman tensors by perturbation theory in r²SCAN, with Placzek's formula for a powder's areas at 532 nm and 300 K, off resonance", "program": "The DFT code, with our own scripts for the modes, their symmetries and their areas", "known_error": "In our tests on 40 insulators, half of 110 measured Raman lines were met within 1.4%, and nine in ten within 7%; the line of largest area was the one that is measured strongest in 8 of 10 crystals (whose spectra we took from memory), and no efficiency was set against a measured one."}, "notes": ["Strongest means of largest area. Widths aren't calculated, and a narrow line may stand taller.", "Only a few kinds of bond are examined in naming a mode's motion, so it may also stretch others.", "The remaining notes are on the crystal's structure and ground state.", "The gap in r²SCAN+rVV10 is typically 20 to 30% too narrow, by our tests."], "caution": "Some of these results are doubtful; see the notes after them.", "values": {"lines_allowed_by_symmetry": 27, "strongest_line_cm-1": 103, "strongest_line_percent_of_area": 16, "strongest_line_efficiency_1e-9_per_cm_per_sr": 780, "total_efficiency_1e-9_per_cm_per_sr": 4800, "lines": [{"frequency_cm-1": 71, "symmetry": "A1", "area_percent_of_strongest": 41, "kinetic_energy_and_motion": "Cd 63%, As 31%"}, {"frequency_cm-1": 78, "symmetry": "B2", "area_percent_of_strongest": "<1", "kinetic_energy_and_motion": "Cd 67%, As 27%"}, {"frequency_cm-1": 81, "symmetry": "A2", "area_percent_of_strongest": 43, "kinetic_energy_and_motion": "Cd 62%, As 33%"}, {"frequency_cm-1": 95, "symmetry": "A1", "area_percent_of_strongest": 26, "kinetic_energy_and_motion": "As 66%, Cd 21%"}, {"frequency_cm-1": 101, "symmetry": "B2", "area_percent_of_strongest": 2, "kinetic_energy_and_motion": "As 66%, Cd 25%"}, {"frequency_cm-1": 103, "symmetry": "A1", "area_percent_of_strongest": 100, "kinetic_energy_and_motion": "Ca 71%, Cd 20%"}, {"frequency_cm-1": 106, "symmetry": "B1", "area_percent_of_strongest": 28, "kinetic_energy_and_motion": "As 64%, Cd 22%"}, {"frequency_cm-1": 117, "symmetry": "A2", "area_percent_of_strongest": 4, "kinetic_energy_and_motion": "As 71%, Ca 22%"}, {"frequency_cm-1": 119, "symmetry": "B2", "area_percent_of_strongest": 3, "kinetic_energy_and_motion": "Ca 64%, Cd 24%"}, {"frequency_cm-1": 128, "symmetry": "A1", "area_percent_of_strongest": 74, "kinetic_energy_and_motion": "As 51%, Ca 37%"}, {"frequency_cm-1": 136, "symmetry": "B1", "area_percent_of_strongest": "<1", "kinetic_energy_and_motion": "Ca 72%, Cd 24%"}, {"frequency_cm-1": 146, "symmetry": "A2", "area_percent_of_strongest": 13, "kinetic_energy_and_motion": "Ca 63%, As 28%"}, {"frequency_cm-1": 147, "symmetry": "A1", "area_percent_of_strongest": 53, "kinetic_energy_and_motion": "As 48%, Cd 32%, Ca 19%; stretches Cd–As"}, {"frequency_cm-1": 150, "symmetry": "B2", "area_percent_of_strongest": 20, "kinetic_energy_and_motion": "As 67%, Ca 26%"}, {"frequency_cm-1": 164, "symmetry": "A1", "area_percent_of_strongest": 86, "kinetic_energy_and_motion": "As 59%, Ca 39%"}, {"frequency_cm-1": 166, "symmetry": "B2", "area_percent_of_strongest": 18, "kinetic_energy_and_motion": "As 48%, Cd 28%, Ca 24%"}, {"frequency_cm-1": 166, "symmetry": "A2", "area_percent_of_strongest": "<1", "kinetic_energy_and_motion": "Ca 94%"}, {"frequency_cm-1": 184, "symmetry": "B2", "area_percent_of_strongest": 12, "kinetic_energy_and_motion": "As 80%; stretches Cd–As"}, {"frequency_cm-1": 186, "symmetry": "B2", "area_percent_of_strongest": 4, "kinetic_energy_and_motion": "Ca 55%, As 45%"}, {"frequency_cm-1": 188, "symmetry": "A1", "area_percent_of_strongest": 5, "kinetic_energy_and_motion": "Ca 84%, As 16%"}, {"frequency_cm-1": 190, "symmetry": "A1", "area_percent_of_strongest": 42, "kinetic_energy_and_motion": "Ca 53%, As 44%; stretches Cd–As"}, {"frequency_cm-1": 193, "symmetry": "B1", "area_percent_of_strongest": 5, "kinetic_energy_and_motion": "Ca 72%, As 26%"}, {"frequency_cm-1": 205, "symmetry": "A2", "area_percent_of_strongest": 1, "kinetic_energy_and_motion": "As 63%, Cd 21%, Ca 16%; stretches Cd–As"}, {"frequency_cm-1": 206, "symmetry": "B1", "area_percent_of_strongest": 2, "kinetic_energy_and_motion": "As 61%, Cd 20%, Ca 19%; stretches Cd–As"}, {"frequency_cm-1": 215, "symmetry": "A1", "area_percent_of_strongest": 24, "kinetic_energy_and_motion": "Ca 55%, As 31%"}, {"frequency_cm-1": 217, "symmetry": "B2", "area_percent_of_strongest": 1, "kinetic_energy_and_motion": "Ca 94%"}, {"frequency_cm-1": 249, "symmetry": "B2", "area_percent_of_strongest": "<1", "kinetic_energy_and_motion": "Ca 93%"}], "optical_modes_by_where_symmetry_allows_them": {"Raman": "5A2", "Raman and infrared": "9A1 + 4B1 + 9B2"}, "mean_electronic_permittivity": 9.22}, "structure": {"cell": {"a": 4.298, "b": 16.37, "c": 7.125}, "sites": [["Ca", "4a", 0, 0.0327, 0], ["Ca", "4a", 0, 0.2001, 0.3433], ["Cd", "4a", 0, 0.4015, 0.1643], ["As", "4a", 0, 0.1807, 0.7708], ["As", "4a", 0, 0.4356, 0.7879]], "relaxed_in": "r²SCAN+rVV10", "starting_structure": "a measured one from the Crystallography Open Database"}, "ground_state": {"method": "r²SCAN+rVV10", "program": "dft", "energy_above_hull_meV_per_atom": 0, "magnetic_order": "none"}, "notes_on_the_results": {"notes": ["The line at 164 cm⁻¹ is 86% as strong as the strongest, so a small error could make them change places.", "In the vibration at 103 cm⁻¹, with the largest move of an atom taken as 0.1 Å, the first-order changes of length include −0.02 to +0.05 Å for Cd–As (2.65 to 2.81 Å long, and changing most at 2.74) and −0.04 to +0.11 Å for Ca–As (2.92 to 3.12 Å long, and changing most at 3.06).", "For the three strongest lines, the sites with at least 15% of the kinetic energy are: Ca2 (48%), Ca1 (23%) and Cd (20%) in the A1 line at 103 cm⁻¹; As2 (38%), Ca1 (24%) and As1 (21%) in the A1 line at 164 cm⁻¹; As2 (36%), Ca2 (21%) and Ca1 (16%) in the A1 line at 128 cm⁻¹. An element's sites are numbered in the structure's order.", "With a least direct gap of only 1.36 eV in r²SCAN+rVV10, the Raman strengths are rough, and in our test a gap of 1.2 eV gave ZnO the wrong strongest line. They grow fast as a gap narrows, so any error in the gap shows in them, and a laser of 2.33 eV that is near the real gap, or above it, gives other strengths, by resonance.", "Polar modes are given at their transverse frequencies, with only the Raman area that is scattered within about 15 cm⁻¹ of those. Their longitudinal and oblique waves scatter at other frequencies, up to 254 cm⁻¹, and are left out of the lines, the total and the shares.", "A separate calculation of its harmonic spectrum, by frozen waves, found no imaginary mode at its own wavevectors."]}, "run_times": {"this_property": ["r²SCAN+rVV10 finite-difference Γ-point phonons with their ground state (10 atoms, 120 k-points): 90 s on 16 vCPUs (AMD EPYC).", "r²SCAN DFPT permittivity and Born charges with their ground state (10 atoms, 120 k-points, further k-points of its own for the field's response): 37 s on 16 vCPUs (AMD EPYC).", "r²SCAN DFPT Raman tensors and χ⁽²⁾ with their ground state (10 atoms, 48 k-points, 384-point k-mesh for the density and further k-points of its own for the field's response): 13 min on 16 vCPUs (Intel Xeon).", "Together these used 4.1 vCPU-hours."]}}